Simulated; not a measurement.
{"formula": "La6Sb5S", "space_group": "C2/m", "property": "orbital make-up of the electronic states", "method": {"name": "r²SCAN+rVV10, with Löwdin's projections of the states", "program": "our DFT code", "known_error": "In our tests on 61 crystals, our DFT code and VASP agreed within 0.05 eV on a centre and 1 point on a share nine times in ten, but another choice of orbitals often changes a share by 10 to 60% of itself, and typically moves a centre by 0.1 eV, or by 0.3 for an early metal's d and 0.7 for a metal's p."}, "notes": ["Our DFT code projects the states on free atoms' orbitals, made orthogonal by Löwdin's method, and our own script averages over energy, so counts and shares are approximate.", "A shell's centre is the mean energy of the middle 80% of its filled states, over all its element's atoms, and its marks are the means around their 10% and 90% points. Its count includes its share of the bonds, so a formally empty shell has one too.", "Energies are from the Fermi level, and states are counted down to −12 eV, or −17 for La 5d, Sb 5s, Sb 5p and S 3p. A shell may have gaps between its marks, so its centre is a mean and needn't be a level. Weight in a distant band can pull a mark far out, and the centre too.", "Densities of states are of both spins, and are converged to about 5%, except beside narrow peaks and in dips. Those at the Fermi level are averaged over about 0.1 eV, so beside a steep edge they take in its tail.", "The rest of the states lies in shells that aren't named, such as most elements' outer s, or in no orbital, as between the atoms. Most metals' empty p shells aren't projected on, so their neighbours' counts and shares take in part of that weight.", "The d shell of La is wide enough to take in part of the neighbours' states, so its weight in the filled states and at the Fermi level can be too high.", "The f shell of La is empty in the free atom, so its count is mixed in from other states, and its weight in the filled states and at the Fermi level depends much on the projection.", "These states are calculated without spin–orbit coupling, which would split Sb 5p."], "structure": {"cell": {"a": 7.88, "b": 13.624, "c": 7.875, "beta": 109.46}, "sites": [["La", "4i", 0.2579, 0, 0.7474], ["La", "8j", 0.2434, 0.3379, 0.7444], ["Sb", "2a", 0, 0, 0], ["Sb", "4g", 0, 0.3299, 0], ["Sb", "4h", 0, 0.1661, 0.5], ["S", "2d", 0, 0.5, 0.5]], "relaxed_in": "r²SCAN+rVV10", "starting_structure": "a calculated one from the Alexandria database"}, "values": {"filled_shells": {"La 5d": {"electrons_per_atom": 2.0, "centre_eV": null, "lower_mark_eV": null, "upper_mark_eV": -1.1}, "La 4f": {"electrons_per_atom": 0.2, "centre_eV": -1.78, "lower_mark_eV": -4.5, "upper_mark_eV": -0.7}, "Sb 5s": {"electrons_per_atom": 1.5, "centre_eV": -8.97, "lower_mark_eV": -9.3, "upper_mark_eV": -8.6}, "Sb 5p": {"electrons_per_atom": 3.7, "centre_eV": -2.17, "lower_mark_eV": -3.1, "upper_mark_eV": -1.3}, "S 3p": {"electrons_per_atom": 4.7, "centre_eV": -4.08, "lower_mark_eV": -4.3, "upper_mark_eV": -3.1}}, "states_at_the_fermi_level_per_eV_per_atom": 0.23, "mean_states_per_eV_per_atom_in_ranges_from_the_fermi_level": {"−1.5 to 0 eV": 0.29, "−0.3 to 0 eV": 0.18, "0 to 0.3 eV": 0.3, "0 to 1.5 eV": 0.73}, "shares_at_the_fermi_level_percent": {"La 5d": 74, "Sb 5p": 12, "La 4f": 10, "S 3p": 1, "the rest": 4}, "states_at_the_fermi_level_per_eV_per_atom_of_its_element": {"La 5d": 0.34, "La 4f": 0.044, "Sb 5s": 0.001, "Sb 5p": 0.064, "S 3p": 0.028}}, "ground_state": {"method": "r²SCAN+rVV10", "program": "our DFT code", "energy_above_hull_meV_per_atom": 15, "magnetic_order": "none"}, "notes_on_the_results": {"notes": ["Part of La 5d lies far down, among the s bands, which pull its lower mark down to −7.5 eV, and can pull its centre too, which comes out at −2.65 eV, so neither is given as a value.", "Within 1.5 eV of the Fermi level the density of states, per eV and atom and averaged over about 0.1 eV, is highest (1.67) at the upper end of that range. Within 1.5 eV of the Fermi level it is lowest (0.045) at −0.65 eV."]}, "run_times": {"this_property": ["Our DFT code, r²SCAN+rVV10 single point with density of states (12 atoms, 180 k-points, 900-point k-mesh for the density of states): 81 s on 16 vCPUs (AMD EPYC)."]}}